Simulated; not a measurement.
{"formula": "Rb3Bi(AsO4)2", "space_group": "P-3m1", "property": "band gap", "method": {"name": "HSE06, without phonons or spin–orbit coupling, but for the values that name the coupling", "program": "dft", "known_error": "In our tests on 56 compounds of Tl, Pb or Bi, HSE06 without spin–orbit coupling missed the measured gap by 0.5 eV on average, and was usually too wide."}, "notes": ["The change that spin–orbit coupling makes to the gap is from HSE06 made self-consistent with it.", "In our tests on 16 gaps under 4 eV, HSE06 with the coupling was 0.2 eV narrower than measured on average, and it can be 1 eV narrower in an ionic crystal."], "values": {"band_gap_eV": 4.04, "gap_type": "indirect", "valence_top_at": "H", "conduction_bottom_at": "A", "least_direct_gap_eV": 4.54, "least_direct_gap_at": "A", "band_gap_with_spin_orbit_eV": 3.5, "least_direct_gap_with_spin_orbit_eV": 4.03}, "structure": {"cell": {"a": 6.001, "c": 7.969}, "sites": [["Rb", "1a", 0, 0, 0], ["Rb", "2d", "1/3", "2/3", 0.2948], ["Bi", "1b", 0, 0, 0.5], ["As", "2d", "1/3", "2/3", 0.7523], ["O", "2d", "1/3", "2/3", 0.9591], ["O", "6i", 0.1798, 0.8202, 0.6744]], "relaxed_in": "r²SCAN", "starting_structure": "a calculated one from the Alexandria database"}, "ground_state": {"method": "r²SCAN", "program": "dft", "energy_above_hull_meV_per_atom": 18, "band_gap_eV": 3.18, "band_gap_with_spin_orbit_eV": 2.69, "magnetic_order": "none"}, "run_times": {"this_property": ["HSE06 single point with band energies (14 atoms, 18 k-points, bands at 2 k-points): 14 s on 16 vCPUs (Intel Xeon).", "HSE06 single point (14 atoms, 18 k-points): 10 s on 16 vCPUs (Intel Xeon).", "HSE06+SOC single point (14 atoms, 18 k-points): 48 s on 16 vCPUs (Intel Xeon).", "Together these used 19 vCPU-minutes."]}}